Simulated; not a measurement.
{"formula": "Bi6MgO8(SO4)2", "space_group": "C2", "property": "point defect", "of": {"defect": "O vacancy", "site": ["O", "2b", 0, 0.2774, 0.5]}, "method": {"name": "r²SCAN supercell at one k-point, searched from several starting structures in PBEsol, corrected for its size, and set against HSE06's band edges", "program": "VASP 6.6.1, with our DFT code for the band edges and the permittivity, and pydefect 0.10.1 for the correction", "known_error": "Seven anion vacancies' levels were 0.6 eV from measured ones on average; formation energies were 0.5 eV off for Schottky and Frenkel pairs, nearly all in halides, and a like calculation of neutral oxygen vacancies was 0.8 eV off."}, "notes": ["Only the nearest neighbours are listed, so longer bonds may be left out. In such a compound of Bi, HSE06's gap may be too wide as well as too narrow, and the levels' depths err with it. The edges' error also passes into the formation energies of charged states, and of those with a shallow or localised carrier.", "The remaining notes are on the crystal's structure and ground state.", "With spin–orbit coupling a gap in r²SCAN is usually too narrow, so it needn't be nearer the real one than the gap without."], "caution": "Some of these results are doubtful; see the notes after them.", "structure": {"cell": {"a": 15.557, "b": 5.543, "c": 11.347, "beta": 131.85}, "sites": [["Bi", "4c", 0.0221, 0, 0.6947], ["Bi", "4c", 0.1535, 0.5054, 0.6457], ["Bi", "4c", 0.1608, 0.5787, 0.9906], ["Mg", "2a", 0, 0.9898, 0], ["S", "4c", 0.142, 0.4674, 0.2733], ["O", "2b", 0, 0.2774, 0.5], ["O", "2b", 0, 0.7558, 0.5], ["O", "4c", 0.0696, 0.4965, 0.3145], ["O", "4c", 0.093, 0.9313, 0.9436], ["O", "4c", 0.1061, 0.2437, 0.1776], ["O", "4c", 0.1192, 0.6775, 0.1723], ["O", "4c", 0.1622, 0.7286, 0.8111], ["O", "4c", 0.1729, 0.2339, 0.8141], ["O", "4c", 0.2348, 0.9551, 0.5871]], "relaxed_in": "r²SCAN", "starting_structure": "a guess, made by putting other elements into another crystal's structure, and relaxing or resizing it with learned potentials"}, "values": {"host_band_gap_eV": 4.3, "stable_charges": [2, 0], "further_charges_may_be_stable": true, "transition_levels": [{"charges": "+2/0", "above_valence_band_eV": 2.69, "below_conduction_band_eV": 1.62}], "formation_energy_with_fermi_level_at_valence_band_top_eV": {"+2": -3.66, "+1": -0.67, "0": 1.71}, "formation_energy_with_fermi_level_in_mid_gap_eV": 0.64, "growth_for_these_energies": {"favours_the_defect": "most", "chemical_potentials_from_elements_at_0_K_eV": {"O": -2.12}, "in_equilibrium_with": ["solid Bi₁₄O₂₀(SO₄) from the Materials Project", "solid MgO from the Materials Project", "solid Bi₂O₂S from the Materials Project"]}, "opposite_growth": {"chemical_potentials_from_elements_at_0_K_eV": {"O": -1.1}, "in_equilibrium_with": ["O₂ gas at 1000 K and 1 bar"], "adds_to_formation_energy_eV": 1.02}, "capture_of_a_carrier": {"charge_before": 0, "captures": "hole", "zero_phonon_line_eV": 2.38, "relaxation_energy_eV": 0.98, "mean_phonon_energy_meV": 39, "huang_rhys_factor": 25.2, "classical_barrier_to_nonradiative_capture_eV": 0.49, "emission_peak_if_radiative_eV": 1.39, "emission_width_at_300_K_eV": 0.58}}, "ground_state": {"method": "r²SCAN", "program": "our DFT code", "energy_above_hull_meV_per_atom": 0, "magnetic_order": "none"}, "notes_on_the_results": {"notes": ["Charges from +2 to −4 were calculated, in a supercell of 75 atoms whose images lie 11.3 Å apart. There, at one mean-value k-point, away from Γ, VASP relaxed 20 defect structures with PBEsol, and then, with r²SCAN, the best at each charge that the defect held. A relaxation stops, often at its first step in the second functional, once it is predicted to gain under 4 meV more in the first or 8 meV in the second, and that gain is counted. One that runs out of steps may have up to 50 meV left. The size correction (after Kumagai and Oba) uses a static permittivity of 13 to 28 by axis. Of three sites it is on the one that is lowest at a charge of +2, by 2.66 and 2.69 eV in PBEsol. Its other charges were started only there, and on another site its levels may differ. Of the nine sites that O has, only three were calculated.", "Aligned by the mean electrostatic potential, HSE06's valence-band top lies 0.55 eV below r²SCAN's, and its conduction-band bottom 0.23 eV above r²SCAN's, whose gap is 3.52 eV with the supercell's settings. These values leave out spin–orbit coupling, which narrows the ground state's gap by 0.33 eV. Unless it is said below, a deep level stays put while those edges move, so its depth changes by that edge's shift.", "The level (+2/0) takes more than one electron at once (negative U), and there the charge +1 lies 0.31 eV higher.", "At a charge of +2, its 4 nearest Bi (at first 2.18 to 2.52 Å away) move about 0.2 Å outwards, and its nearest O (at first 2.65 Å away) moves about 0.55 Å inwards. At a charge of 0, its 4 nearest Bi (at first 2.18 to 2.52 Å away) move by up to 0.1 Å outwards and 0.2 Å inwards, and its nearest O (at first 2.65 Å away) moves about 0.15 Å outwards. At a charge of −2, one O atom nearby moves 1.4 Å away from the site, and then has 3 Bi at 2.19 to 2.26 Å and 2 O at 2.52 to 2.56 Å, while one other O atom moves 0.8 Å. At a charge of −4, one O atom nearby moves 1.1 Å away from the site, and then has 3 Bi at 2.18 to 2.28 Å and 2 O at 2.55 to 2.59 Å, while 4 other O atoms move 0.5 to 0.6 Å.", "At a charge of 0 the defect can capture a hole from the valence-band top, which frees 2.38 eV. The atoms then move, by 5.9 amu^½ Å in mass-weighted distance, and give 0.98 eV to phonons, so the emission peaks at 1.39 eV. Of that relaxation, 0.34 eV is the correction for the cell's size, mostly for the ions' polarisation beyond it. The motion and its forces are only those within the cell. By the forces that set off that motion, the phonons' mean energy is 39 meV, and so the Huang–Rhys factor is 25. That makes the band 0.46 eV wide at half its height in the cold, and 0.58 eV at 300 K. The two states' parabolas cross 0.49 eV up, which is the classical barrier to capture without light. Any error in HSE06's gap passes into these energies. This capture is at the level (+1/0), 2.38 eV above the valence-band top and 1.92 eV below the conduction-band bottom. That isn't among the levels above, since the state at a charge of +1 misses being stable by 0.31 eV where it comes nearest. In that state, with one unpaired electron and 64% of the atoms' spin on two Bi and one O, its 4 nearest Bi (at first 2.18 to 2.52 Å away) move about 0.05 Å outwards, and its nearest O (at first 2.65 Å away) moves about 0.05 Å inwards. Stiff modes rule the phonons' mean energy, so the Huang–Rhys factor is a lower bound. The hole is taken from its band's edge, though by this method it first traps itself in this crystal, by 0.67 eV, which would lower the zero-phonon line by as much. In our tests in GaN, this method's emission peaks were 0.15 to 0.9 eV too low.", "At a charge of −4 the defect has more electrons than its kind usually holds. The extra electrons may be trapped on the host's atoms beside it, and no run shows whether they would be lower if trapped far away.", "At a charge of −2, but for the move of the conduction-band bottom to HSE06's, electrons are bound hardly more deeply than in the perfect crystal, if at all, and may lie on the host. So that charge isn't counted. At a charge of −4, but for the move of the conduction-band bottom to HSE06's, electrons are bound hardly more deeply than in the perfect crystal, if at all, and may lie on the host. So that charge isn't counted. Whether a charge more negative than 0 is stable isn't known, since that turns on an energy that this method can't give.", "These numbers aren't settled, and are only for information. With the Fermi level at the valence-band top, the formation energy came out at 5.80 eV at a charge of −1, 9.48 eV at −2, 13.53 eV at −3 and 17.41 eV at −4. Counted from the valence-band top, the runs put the level (0/−2) at 3.89 eV and the level (−2/−4) at 3.96 eV.", "O₂ is taken as no richer than at 1000 K and 1 bar, and all else is at 0 K. With the Fermi level less than 1.83 eV above the valence-band top its energy is below zero, so it would form until it had pushed the Fermi level back.", "The remaining notes are on the crystal's structure and ground state.", "Without spin–orbit coupling, a wide gap in r²SCAN of an oxide of Bi is typically within about 10% of the measured edge of absorption."]}, "run_times": {"this_property": ["Our DFT code, r²SCAN single point (25 atoms, 24 k-points): 19 s on 4 vCPUs (Intel Xeon).", "Our DFT code, HSE06 single point with band energies (25 atoms, 24 k-points, bands at 1 k-point): 2.5 min on 16 vCPUs (Intel Xeon).", "Our DFT code, r²SCAN single point with band energies (25 atoms, 72 k-points, bands at 4 k-points): 15 s on 16 vCPUs (Intel Xeon).", "Our DFT code, r²SCAN DFPT Γ-point phonons, permittivity and Born charges with their ground state (25 atoms, 24 k-points, further k-points of its own for the field's response): 2.3 min on 16 vCPUs (Intel Xeon).", "pydefect, finite-size charge corrections, 25 runs: 2 to 3 s each on 4 vCPUs, summing to 62 s.", "Its runs, timed or not, include those on the perfect crystal, and any on an element, but not those behind its hull of competing phases."]}}